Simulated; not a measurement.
{"formula": "Ir3In2S2", "space_group": "R-3m", "property": "orbital make-up of the electronic states", "method": {"name": "r²SCAN, with Löwdin's projections of the states", "program": "our DFT code", "known_error": "In our tests on 61 crystals, our DFT code and VASP agreed within 0.05 eV on a centre and 1 point on a share nine times in ten, but another choice of orbitals often changes a share by 10 to 60% of itself, and typically moves a centre by 0.1 eV, or by 0.3 for an early metal's d and 0.7 for a metal's p."}, "notes": ["Our DFT code projects the states on free atoms' orbitals, made orthogonal by Löwdin's method, and our own script averages over energy, so counts and shares are approximate.", "A shell's centre is the mean energy of the middle 80% of its filled states, over all its element's atoms, and its marks are the means around their 10% and 90% points. Its count includes its share of the bonds, so a formally empty shell has one too.", "Energies are from the Fermi level, and states are counted down to −12 eV, or −17 for In 5s, In 5p and S 3p. A shell may have gaps between its marks, so its centre is a mean and needn't be a level. Weight in a distant band can pull a mark far out, and the centre too.", "Densities of states are of both spins, and are converged to about 5%, except beside narrow peaks and in dips. Those at the Fermi level are averaged over about 0.1 eV, so beside a steep edge they take in its tail.", "The rest of the states lies in shells that aren't named, such as most elements' outer s, or in no orbital, as between the atoms. Most metals' empty p shells aren't projected on, so their neighbours' counts and shares take in part of that weight.", "These states are calculated without spin–orbit coupling, which would split In 5p and Ir 5d."], "values": {"filled_shells": {"Ir 5d": {"electrons_per_atom": 7.9, "centre_eV": -2.79, "lower_mark_eV": -5.8, "upper_mark_eV": -0.7}, "In 5s": {"electrons_per_atom": 1.2, "centre_eV": -5.91, "lower_mark_eV": -8.0, "upper_mark_eV": -1.7}, "In 5p": {"electrons_per_atom": 1.8, "centre_eV": -3.92, "lower_mark_eV": null, "upper_mark_eV": -0.9}, "S 3p": {"electrons_per_atom": 4.3, "centre_eV": -4.76, "lower_mark_eV": -7.5, "upper_mark_eV": -1.2}}, "states_at_the_fermi_level_per_eV_per_atom": 0.55, "mean_states_per_eV_per_atom_in_ranges_from_the_fermi_level": {"−1.5 to 0 eV": 0.89, "−0.3 to 0 eV": 0.63, "0 to 0.3 eV": 0.35, "0 to 1.5 eV": 0.24}, "shares_at_the_fermi_level_percent": {"Ir 5d": 56, "In 5p": 19, "S 3p": 9, "In 5s": 9, "the rest": 6}, "states_at_the_fermi_level_per_eV_per_atom_of_its_element": {"Ir 5d": 0.72, "In 5s": 0.17, "In 5p": 0.37, "S 3p": 0.18}}, "structure": {"cell": {"a": 5.668, "c": 13.621}, "sites": [["Ir", "9d", 0.5, 0, 0.5], ["In", "3a", 0, 0, 0], ["In", "3b", 0, 0, 0.5], ["S", "6c", 0, 0, 0.2859]], "relaxed_in": "r²SCAN", "starting_structure": "a calculated one from the Alexandria database"}, "ground_state": {"method": "r²SCAN", "program": "our DFT code", "energy_above_hull_meV_per_atom": 3, "magnetic_order": "none"}, "notes_on_the_results": {"notes": ["Part of In 5p lies far down, among the s bands, which pull its lower mark down to −9.8 eV, so that isn't given as a value.", "Within 1.5 eV of the Fermi level the density of states, per eV and atom and averaged over about 0.1 eV, is highest (1.74) at −1.10 eV. It stays above half of that from −1.28 to −0.73 eV. Unaveraged, it is under 0.002, as in a gap or a very light band, from about +0.83 to +1.13 eV."]}, "run_times": {"this_property": ["Our DFT code, r²SCAN single point with density of states (7 atoms, 8×8×8 k-mesh, 14×14×14 k-mesh for the density of states): 11 s on 16 vCPUs (AMD EPYC)."]}}